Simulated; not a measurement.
{"film": "amorphous GeSe", "guest": "Y", "method": "Plane-wave PAW DFT in our DFT code, at Γ, in fixed periodic cells with one added atom of the guest. Many starts were proposed by a learned potential, and r²SCAN found every structure here, with a cutoff of 330 eV, coarse grids and a held total spin. Energies are single points at those structures, with a free spin and the program's search for lower electronic states, in r²SCAN, r²SCAN+rVV10 and PBEsol at 570 eV, and in HSE06 and DD-PBE0 at 510 eV. (The cutoffs are smooth, and the program's warnings quote their upper ends, 10% higher.) Another method may prefer another site, spin or path than r²SCAN's. DD-PBE0 is PBE0 with 1/ε∞ of exact exchange, here 0.11. A full shell with a wide gap was tested for a magnetic state only in r²SCAN. There is no spin–orbit coupling, and no thermal or zero-point term. A cell's highest filled and lowest empty Kohn–Sham levels are given where they lie at the guest, shifted for its images, which can put them outside the gap.", "cells": "The film is modelled by 6 periodic cells, with no surface, which were chosen from 10 for a low energy and a wide gap. First a learned NEP potential quenched them from the melt at a median rate of about 0.5 K/ps under 0.3 GPa, and the learned PET-MAD-S 1.6 annealed those. r²SCAN, in an earlier build of our DFT code, then aged each by keeping whichever of over 100 local disturbances lowered it, and r²SCAN+rVV10 relaxed it to zero stress. This record uses 2 of them.", "check_against_measurements": "We found no measured energy of solution or charge level to check these against. In As₂Se₃, cells with Cu, Ag or Au are stablest at −1 at mid-gap, while tracers of all three drift as about +1 in the real glass. In HSE06, +1 lies under 0.1 eV higher (4% of the gap or less). The guest's Bader charge is nearly the same at both, so the glass holds the two further electrons. Ten ions' bonds in silica, two silicate glasses and As₂Se₃ were a mean of 3.7% from those in X-ray absorption, and mostly too long, which missed our mark of 3%. The measured ions have compensating charges nearby, which these lack, and six are in a glass of another composition.", "known_errors": "Cells scatter by a median 0.14 eV, and in 10 trials another seed's first search moved the stablest energy by a mean of 0.15 eV (each about 6% of a typical one), and at worst by 0.65 eV. In cells four times as large, 9 energies at charge +1 moved by a mean of 0.02 eV (about 1%), 16 at +2 by 0.10 eV (2%), and 10 at higher charges by 0.25 eV (5%), and at worst by 0.53 eV. About a tenth of charged sites have a potential that is centred away from the guest, and can be further off. VASP's r²SCAN, at the same structures, differed from 21 energies of solution by a mean of 0.04 eV (1.5%). A search twice as hard found a site over 0.1 eV lower for 16 of 81 charges, and ended that much higher for 3. Real films have rarer and deeper sites, and other defects, than a few small cells do, and their density may differ.", "film_alone": {"atoms_in_a_cell": {"Ge": 52, "Se": 52}, "density_g_per_cm3": 4.72, "r²SCAN_permittivity_at_Γ_as_a_median_of_three_cells": {"static": 15.19, "optical": 8.98}, "gap_at_Γ_eV": {"r²SCAN": 0.98, "r²SCAN+rVV10": 0.97, "PBEsol": 0.78, "HSE06": 1.33, "DD-PBE0": 1.3}}, "definitions": "An energy of solution is that of moving one atom from its own crystal (hcp Y, relaxed in each semilocal method on a dense mesh), or from the vacuum, to the lowest site found in a cell. Any electrons go to or from the middle of that method's gap. A real contact sets another Fermi level, and each eV higher adds the charge × 1 eV, so a negative energy needn't mean that the metal dissolves. A charge is the whole cell's, and needn't be the guest's oxidation state. Its images are corrected by Kumagai and Oba's scheme. Charges from 0 to +3 were tried. A learned potential relaxed over 100 starts in a cell, in its voids and its bonds, and at each charge r²SCAN relaxed the lowest few and some others. The guest replaces no atom, so a slow reaction with the film could end lower. A charge has values only if r²SCAN leaves no loose electron, hole or spin in the film in at least half of the cells, though the film's own bonds may take up or give a pair of electrons. A level under 0 or over the gap lies in a band. Two of the film's atoms count as bonded up to 0.33 Å over their covalent radii's sum, unless both are Si, Ge, B or P and they share two or more N, O or C neighbours. A bond is listed as broken or made only if their distance also changes by over 0.5 Å, and a metal's contacts with metals, Si or Ge aren't listed.", "stablest_charge_at_mid-gap": {"r²SCAN": "+1", "r²SCAN+rVV10": "+1", "PBEsol": "+1", "HSE06": "+1", "DD-PBE0": "+1"}, "its_mean_energy_of_solution_eV": {"from_its_crystal": {"r²SCAN": -3.7, "r²SCAN+rVV10": -3.87, "PBEsol": -3.72}, "from_the_free_atom": {"r²SCAN": -7.81, "r²SCAN+rVV10": -8.21, "PBEsol": -8.33, "HSE06": -7.64, "DD-PBE0": -7.6}}, "references'_moments_μB": {"the_free_atom": 1.0, "an_atom_of_its_crystal": {"r²SCAN": 0.7, "r²SCAN+rVV10": 0.6, "PBEsol": 0.0}}, "mean_charge_levels_over_the_valence_edge_eV": {"r²SCAN": {"+3/+1": 0.1}, "r²SCAN+rVV10": {"+3/+1": 0.1}, "PBEsol": {"+3/+1": 0.09}, "HSE06": {"+3/+1": 0.3}, "DD-PBE0": {"+3/+1": 0.32}}, "methods_agree_on": {"the_stablest_charge": true, "the_sign_from_its_crystal": true, "the_sign_from_the_free_atom": true}, "by_charge": {"+1": {"mean_from_its_crystal_eV": {"r²SCAN": -3.7, "r²SCAN+rVV10": -3.87, "PBEsol": -3.72}, "mean_from_the_free_atom_eV": {"r²SCAN": -7.81, "r²SCAN+rVV10": -8.21, "PBEsol": -8.33, "HSE06": -7.64, "DD-PBE0": -7.6}, "r²SCAN_lowest_sites": {"cell 1": {"from_its_crystal_eV": -3.8, "charge_correction_in_that_eV": 0.1, "film's_bonds_changed": {"broken": {"Ge–Se": 6, "Ge–Ge": 1}, "made": {"Ge–Se": 4, "Ge–Ge": 1}}, "neighbours_Å": "Se 2.77, Se 2.81, Se 2.88, Se 2.92, Se 2.97, Se 2.99", "guest's_Bader_charge_e": 1.96, "cell's_moment_μB": 0, "atoms_within_3.6_Å_of_the_guest_xyz": "Se 1.32 -1.90 1.54; Se 1.00 -0.50 -2.57; Se -2.38 -1.36 -0.87; Se -1.20 0.86 2.52; Se -1.03 2.31 -1.56; Se 2.18 2.00 0.41"}, "cell 2": {"from_its_crystal_eV": -3.6, "charge_correction_in_that_eV": 0.08, "film's_bonds_changed": {"broken": {"Ge–Se": 4, "Ge–Ge": 1}, "made": {"Ge–Se": 3}}, "neighbours_Å": "Se 2.78, Se 2.78, Se 2.88, Se 2.90, Se 2.94, Se 3.12, Ge 3.18", "guest's_Bader_charge_e": 1.92, "cell's_moment_μB": 0, "atoms_within_3.6_Å_of_the_guest_xyz": "Se 0.30 2.72 0.50; Se 2.28 -0.50 1.52; Se 0.15 -1.62 -2.38; Se -2.83 0.16 -0.61; Se -0.40 -2.79 0.84; Se 1.85 1.45 -2.05; Ge -1.35 -0.62 2.82"}}}, "+3": {"mean_from_its_crystal_eV": {"r²SCAN": -2.93, "r²SCAN+rVV10": -3.09, "PBEsol": -3.13}, "mean_from_the_free_atom_eV": {"r²SCAN": -7.04, "r²SCAN+rVV10": -7.43, "PBEsol": -7.74, "HSE06": -6.91, "DD-PBE0": -6.95}, "r²SCAN_lowest_sites": {"cell 1": {"from_its_crystal_eV": -2.8, "charge_correction_in_that_eV": 0.8, "film's_bonds_changed": {"broken": {"Ge–Se": 3, "Ge–Ge": 1}, "made": {"Ge–Se": 4}}, "neighbours_Å": "Se 2.80, Se 2.87, Se 2.88, Se 2.91, Se 2.99, Se 2.99", "guest's_Bader_charge_e": 1.98, "cell's_moment_μB": 0, "atoms_within_3.6_Å_of_the_guest_xyz": "Se 1.32 -1.83 1.65; Se -1.25 0.93 2.41; Se -2.38 -1.37 -0.85; Se 0.87 -0.57 -2.72; Se -1.06 2.33 -1.54; Se 2.14 2.06 0.30"}, "cell 2": {"from_its_crystal_eV": -3.06, "charge_correction_in_that_eV": 0.62, "film's_bonds_changed": {"broken": {"Ge–Ge": 2, "Ge–Se": 8}, "made": {"Ge–Se": 7, "Ge–Ge": 1}}, "neighbours_Å": "Se 2.74, Se 2.78, Se 2.82, Se 2.89, Se 2.91, Se 2.95", "guest's_Bader_charge_e": 1.94, "cell's_moment_μB": 0, "atoms_within_3.6_Å_of_the_guest_xyz": "Se 0.46 2.61 0.71; Se 1.87 -0.46 2.01; Se 0.02 -1.90 -2.08; Se -2.87 0.00 -0.36; Se -0.78 -2.39 1.46; Se 1.69 1.30 -2.04"}}}}, "charges_with_no_value": {"0": "In r²SCAN an electron lies in the film, away from the guest, in most or all of the cells.", "+2": "In r²SCAN a hole lies in the film, or in a new bond between its anions, in most or all of the cells."}, "run_times": ["the guest's starting places, by geometry alone, 2 runs: 10 to 15 s each on 4 vCPUs (AMD EPYC 9755).", "relaxations with a learned potential, and not DFT, 16 runs (105 atoms): 4 to 26 s each on one shared H100.", "relaxations at each charge, in r²SCAN at the searches' cutoff, in our DFT code, 2 runs (105 atoms): 134 to 145 s each on one H100.", "single points in r²SCAN, then r²SCAN+rVV10, then PBEsol, with the search for lower states, in our DFT code, 6 runs (104 to 105 atoms): 242 to 707 s each on 8 vCPUs (AMD EPYC, AMD EPYC 9755).", "single points in HSE06, then DD-PBE0, with the search for lower states, in our DFT code, 2 runs (104 atoms): 42 to 49 s each on one H200.", "single points in HSE06, then DD-PBE0, with the search for lower states, in our DFT code, 4 runs (105 atoms): 44 to 57 s each on one H100.", "relaxations of the film with the guest taken out, in r²SCAN at the searches' cutoff, in our DFT code, 2 runs (104 atoms): 664 to 837 s each on 4 vCPUs (AMD EPYC 9755).", "single points in r²SCAN, with the search for lower states, in our DFT code, 2 runs (104 atoms): 215 to 368 s each on 8 vCPUs (AMD EPYC 9755).", "the free atom in r²SCAN, in our DFT code (1 atoms): 145 s on 8 vCPUs (AMD EPYC).", "the free atom in r²SCAN+rVV10, in our DFT code (1 atoms): 207 s on 8 vCPUs (AMD EPYC).", "the free atom in PBEsol, in our DFT code (1 atoms): 84 s on 8 vCPUs (AMD EPYC).", "the free atom in HSE06, in our DFT code (1 atoms): 171 s on 8 vCPUs (AMD EPYC).", "the free atom in DD-PBE0, in our DFT code (1 atoms): 73 s on 8 vCPUs (AMD EPYC).", "the guest's own crystal, relaxed in r²SCAN, in our DFT code (2 atoms): 64 s on 8 vCPUs (AMD EPYC).", "the guest's own crystal, relaxed in r²SCAN+rVV10, in our DFT code (2 atoms): 63 s on 8 vCPUs (AMD EPYC).", "the guest's own crystal, relaxed in PBEsol, in our DFT code (2 atoms): 26 s on 8 vCPUs (AMD EPYC)."]}